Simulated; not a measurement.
{"formula": "Sr2MnTeO6", "space_group": "I4/m", "property": "electronic permittivity and Born charges", "method": {"name": "HSE06 perturbation theory, with the ions held, on the structure from r²SCAN+U (U = 1.7 eV on Mn), in its magnetic order", "program": "dft", "known_error": "In our tests of HSE06 on 15 magnetic insulators, beside four in which it gave no value or didn't finish, the electronic permittivity was typically 6% from the measured one, and no crystal's mean error was much over 10%, except in two compounds of Eu, whose values were 20 and 51% too high."}, "notes": ["The indices and the reflectance, at normal incidence, hold well below the gap and above the vibrations, and the polarisability is by Clausius and Mossotti's relation. A single permittivity is a mean over directions, and the single index and the reflectance follow from the mean electronic permittivity. The principal indices are listed lowest first, and the birefringence is their spread.", "Tensors have x along a and y in the plane of a and b, and a Born tensor is that of the atom at its site's listed position, with a row for each direction of the field. An element's sites are numbered in the structure's order.", "The values leave out spin–orbit coupling.", "The remaining notes are on the crystal's structure and ground state.", "In our tests on oxides of divalent Mn or Ni, the gap in r²SCAN with a U was mostly too narrow, by up to 1.8 eV.", "r²SCAN+U can choose the wrong magnetic order, or give one to a crystal that really has none."], "caution": "Some of these results are doubtful; see the notes after them.", "structure": {"cell": {"a": 5.651, "c": 8.146}, "sites": [["Sr", "4d", 0, 0.5, 0.25], ["Mn", "2a", 0, 0, 0], ["Te", "2b", 0, 0, 0.5], ["O", "4e", 0, 0, 0.2627], ["O", "8h", 0.2168, 0.3093, 0]], "relaxed_in": "r²SCAN+U (U = 1.7 eV on Mn)", "starting_structure": "a calculated one from the Open Quantum Materials Database"}, "values": {"electronic_permittivity": 3.84, "refractive_index": 1.96, "principal_refractive_indices": [1.948, 1.948, 1.984], "birefringence": 0.035, "reflectance_below_the_gap": 0.105, "electronic_polarisability_Å3_per_formula_unit": 15.1, "electronic_permittivity_tensor": [[3.8, 0, 0], [0, 3.8, 0], [0, 0, 3.93]], "born_charges_e": [{"site": "Sr", "mean": 2.54, "tensor": [[2.48, -0.03, 0], [0.03, 2.48, 0], [0, 0, 2.68]]}, {"site": "Mn", "mean": 2.7, "tensor": [[2.7, 0.13, 0], [-0.13, 2.7, 0], [0, 0, 2.7]]}, {"site": "Te", "mean": 4.92, "tensor": [[4.93, -0.19, 0], [0.19, 4.93, 0], [0, 0, 4.89]]}, {"site": "O1", "mean": -2.11, "tensor": [[-1.74, 0.02, 0], [-0.02, -1.74, 0], [0, 0, -2.84]]}, {"site": "O2", "mean": -2.12, "tensor": [[-2.43, -0.49, 0], [-0.54, -2.11, 0], [0, 0, -1.82]]}]}, "ground_state": {"method": "r²SCAN+U", "program": "dft", "energy_above_hull_meV_per_atom": 0, "magnetic_order": "antiferromagnetic"}, "notes_on_the_results": {"notes": ["The structure's stability wasn't tested in HSE06. In r²SCAN+U a vibration at Γ is imaginary, at 43i cm⁻¹."]}, "run_times": {"this_property": ["HSE06 single point (20 atoms, 36 k-points, spin-polarised): 87 s on 16 vCPUs (Intel Xeon).", "HSE06 DFPT permittivity and Born charges with their ground state (20 atoms, 36 k-points, further k-points of its own for the field's response, spin-polarised): 3.9 min on 32 vCPUs (Intel Xeon).", "Together these used 2.5 vCPU-hours."]}}